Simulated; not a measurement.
{"material": "amorphous SiO₂/largely crystalline HfO₂ with an oxide layer of 50% Ba and 50% Y, at 3.6×10¹⁴ cations/cm²", "family": "thinner and thicker dipole layers between amorphous silica and largely crystalline hafnia", "design": {"dopant": "Y", "codopant": "Ba", "share": 50, "cations": 4}, "added_cations_1e14_per_cm2": {"Ba": 1.81, "Y": 1.81}, "method": "Learned potentials made this structure. NEP89 quenched the two films, and PET-MAD relaxed them, and then, with every mass set to 25 u, melted the middle of the stack at 5000 K, held it at 3200 K for 4.5 ps, cooled it to 1400 K in 9 ps and then to 100 K, and relaxed it. r²SCAN at 500 eV (PAW, Γ point, dipole correction) then relaxed it for up to 12 steps, towards 0.12 eV/Å. Atoms tagged 0 stayed where the potentials put them, and those tagged 2 moved as one body. The undoped stacks' and crystalline oxides' values were calculated beforehand in the DFT code, with the same PAW files. A threshold shift is the vacuum step of a blank, which is the same stack with a layer of HfO₂, less this stack's. The blank's layer has as many cations as this one. What HSE06 adds to the blank is taken from a blank with eight. No cell was tested for whether bonds still join the silica to the hafnia.", "check_against_measurements": "At this dose the method failed its check. With La, Al and Y, mean shifts from the blank were 0.165 V off, where predicting no shift gives 0.166, though the three came out in the measured order. From the stack with no layer, which wasn't the check's zero, they were 0.05 V off. The measured values were interpolated or scaled from other doses, and the other elements and quantities are unchecked at this one. No measured shift was compared for Ba. Measured with Y alone, in other stacks: −0.14 V for 0.1 nm of its oxide, and −0.22 V for 0.7 nm (Zheng et al., IEEE Transactions on Electron Devices, 2022).", "limits": "There is no silicon channel, gate metal or fixed charge, and the layer was put at the interface by hand. The potentials have no explicit long-range electrostatics. PET-MAD's energies favour large dipoles more than r²SCAN's do, so it probably exaggerates differences between layers. The slab's free faces can set its gap. The melt's height is fixed by an assumed volume for each oxide, which the added thickness mostly repeats.", "note": "This is one small glass. Its step scatters from glass to glass by 0.6 to 1.2 V, depending on the layer, so only the mean of many is a prediction. A state's shares are as the DFT code divides it among the atoms, and another division would give other shares.", "zero_of_the_shifts": "The blank only adds HfO₂ to HfO₂, which should shift nothing, yet its vacuum step lies 0.21 ± 0.05 V from that of the stack with no layer, for an unknown cause. So the zero of these shifts is unsure by about that much, and those from the blank were mostly more negative than the measured ones.", "threshold_shift_of_all_cells_V": {"mean": -0.535, "standard_error": 0.074, "cells": 128, "mean_from_the_stack_with_no_layer": -0.322}, "r2SCAN": {"vacuum_step_hafnia_less_silica_eV": -1.461, "slab_gap_eV": 4.02, "highest_filled_state_shares": {"Si": 0.05, "O": 0.9, "Hf": 0.01, "Ba": 0.04, "Y": 0.0}, "lowest_empty_state_shares": {"Si": 0.0, "O": 0.39, "Hf": 0.61, "Ba": 0.0, "Y": 0.0}, "threshold_shift_V": 0.859, "largest_force_left_eV_per_angstrom": 0.094, "dopants": {"Ba": {"effective_coordination_number": 3.82, "oxygen_bond_angstrom": 2.626, "share_of_its_oxygens_on_Si": 0.5, "share_of_its_oxygens_on_Hf": 0.7}, "Y": {"effective_coordination_number": 4.41, "oxygen_bond_angstrom": 2.26, "share_of_its_oxygens_on_Si": 0.67, "share_of_its_oxygens_on_Hf": 0.33}}, "Si_O_Si_bridges": 44, "oxygens_on_one_Si": 8, "O_O_bonds": 0}, "structure_from_the_learned_potentials": {"cell_angstrom": [10.5, 10.5, 28.0], "elements": "Si Si O O O O O Si O O Si O O O Si O O O Si O O Si Si O O O O Si O O O O Si O Si O Si O Si O O O O O Si O Si Si Si O O Si Si O O O O O O Si O O O O O Si O Si Si O Si O O O O Hf O Hf Hf Hf O O O O O O Hf Hf Hf O O O Hf Hf Hf O O O O O Hf O O O O Hf Hf O O Hf O Hf O O O Hf Hf O O O Hf Hf O O Hf O Hf Hf O Hf O Hf O O O O O O O O O O O O O O Ba O Y O Y O Ba", "tags": "000111010100000011001001000110110001111011011111100000000101101100010110222122122112112112122112112122221111222212121212121111222122111111112222111111111", "positions_angstrom": [[7.484, 8.54, 6.307], [7.099, 0.85, 6.296], [1.597, 6.34, 5.965], [6.186, 0.845, 12.363], [5.251, 4.989, 12.183], [8.464, 5.856, 14.55], [4.735, 9.194, 8.974], [2.049, 9.312, 11.761], [6.748, 2.186, 5.429], [9.073, 9.958, 12.241], [2.865, 2.581, 6.432], [6.34, 3.605, 7.54], [8.898, 7.745, 6.354], [1.711, 3.65, 5.995], [1.023, 4.974, 6.606], [5.766, 0.5, 7.195], [2.679, 5.722, 12.351], [7.863, 5.128, 12.091], [5.43, 6.338, 6.071], [4.28, 2.982, 5.792], [6.62, 2.896, 11.044], [6.027, 9.98, 8.446], [9.657, 0.68, 8.126], [9.806, 1.785, 11.316], [5.428, 6.012, 7.686], [2.886, 7.628, 7.922], [1.308, 4.886, 8.208], [3.666, 4.468, 11.88], [1.08, 6.496, 10.502], [9.919, 5.189, 6.415], [6.51, 0.41, 9.726], [10.404, 5.837, 12.859], [6.574, 5.019, 8.323], [10.076, 2.051, 8.92], [5.82, 3.424, 5.999], [1.701, 2.496, 10.314], [5.857, 1.407, 10.888], [3.437, 3.222, 12.787], [1.24, 6.4, 12.098], [6.456, 7.503, 5.641], [4.324, 1.678, 10.285], [10.226, 4.372, 10.121], [7.07, 8.876, 7.855], [1.33, 7.999, 12.556], [6.582, 4.496, 11.338], [6.464, 5.142, 9.885], [8.995, 4.923, 13.283], [2.317, 0.069, 14.433], [9.867, 0.127, 11.015], [3.097, 2.569, 8.032], [2.08, 8.963, 5.836], [1.762, 10.338, 6.666], [2.645, 7.499, 6.317], [8.332, 1.097, 7.316], [2.472, 10.2, 8.11], [7.482, 9.965, 5.495], [10.321, 6.966, 8.365], [2.79, 8.752, 10.433], [4.007, 6.961, 5.628], [0.427, 5.674, 9.311], [2.918, 10.083, 12.915], [2.395, 1.121, 5.911], [9.461, 10.228, 9.46], [3.596, 4.197, 10.249], [0.201, 0.15, 6.995], [9.241, 6.435, 7.244], [7.943, 5.784, 7.935], [0.109, 2.766, 10.224], [3.154, 8.936, 8.844], [0.928, 10.271, 11.174], [3.194, 2.706, 9.679], [5.884, 4.93, 5.343], [5.566, 4.105, 20.64], [5.569, 7.605, 20.634], [8.094, 0.612, 20.835], [0.188, 7.628, 18.432], [8.091, 7.61, 20.832], [4.31, 0.605, 22.218], [5.5, 0.357, 18.407], [9.56, 4.108, 22.23], [2.84, 7.602, 20.825], [3.826, 6.077, 15.552], [3.94, 3.656, 17.328], [0.319, 0.618, 20.636], [1.178, 0.561, 17.083], [1.454, 5.8, 18.984], [4.311, 4.103, 22.223], [7.941, 2.607, 16.996], [2.611, 9.538, 17.397], [5.6, 2.357, 22.598], [9.141, 3.37, 13.516], [0.316, 4.105, 20.647], [9.56, 7.608, 22.219], [8.334, 5.945, 16.566], [0.064, 4.172, 18.454], [3.16, 2.351, 22.652], [1.449, 9.356, 19.049], [9.35, 2.524, 18.759], [0.352, 9.36, 22.581], [6.288, 10.403, 16.721], [1.728, 9.356, 21.113], [0.318, 7.604, 20.636], [2.844, 0.608, 20.827], [3.161, 9.353, 22.639], [1.439, 4.15, 16.873], [10.324, 0.699, 18.559], [5.515, 4.289, 18.465], [6.424, 2.316, 18.615], [8.41, 5.863, 22.651], [9.563, 0.609, 22.221], [5.571, 0.615, 20.638], [1.724, 2.355, 21.126], [4.332, 6.032, 18.409], [5.6, 9.356, 22.585], [3.122, 9.513, 15.424], [6.976, 5.858, 21.123], [2.383, 2.279, 17.03], [8.092, 4.108, 20.844], [3.673, 0.894, 17.808], [3.162, 5.858, 22.649], [5.751, 7.54, 18.551], [6.979, 9.36, 21.122], [1.424, 2.422, 18.902], [9.472, 9.287, 18.469], [8.079, 9.409, 16.81], [9.275, 4.088, 16.725], [4.309, 7.603, 22.213], [1.724, 5.852, 21.126], [8.413, 9.359, 22.65], [2.79, 5.723, 17.133], [0.35, 5.86, 22.597], [6.976, 2.359, 21.128], [6.805, 9.308, 19.015], [7.228, 2.197, 15.23], [1.791, 7.603, 17.121], [4.332, 8.962, 18.232], [9.474, 5.997, 18.331], [6.846, 7.507, 16.813], [2.684, 1.543, 15.089], [8.871, 0.777, 17.062], [8.412, 2.358, 22.657], [5.6, 5.857, 22.59], [0.352, 2.355, 22.6], [2.84, 4.104, 20.841], [6.722, 4.455, 16.885], [0.751, 10.185, 14.382], [5.05, 8.03, 14.612], [9.485, 7.749, 16.348], [8.102, 1.298, 13.45], [8.21, 9.708, 14.824], [9.867, 8.635, 14.056], [6.793, 5.84, 19.066], [4.932, 3.411, 14.701]]}, "structure_after_r2SCAN": {"cell_angstrom": [10.5, 10.5, 28.0], "elements": "Si Si O O O O O Si O O Si O O O Si O O O Si O O Si Si O O O O Si O O O O Si O Si O Si O Si O O O O O Si O Si Si Si O O Si Si O O O O O O Si O O O O O Si O Si Si O Si O O O O Hf O Hf Hf Hf O O O O O O Hf Hf Hf O O O Hf Hf Hf O O O O O Hf O O O O Hf Hf O O Hf O Hf O O O Hf Hf O O O Hf Hf O O Hf O Hf Hf O Hf O Hf O O O O O O O O O O O O O O Ba O Y O Y O Ba", "tags": "000111010100000011001001000110110001111011011111100000000101101100010110222122122112112112122112112122221111222212121212121111222122111111112222111111111", "positions_angstrom": [[7.484, 8.54, 6.307], [7.099, 0.85, 6.296], [1.597, 6.34, 5.965], [6.168, 0.91, 12.335], [5.266, 4.892, 12.172], [8.426, 5.728, 14.442], [4.735, 9.194, 8.974], [2.003, 9.22, 11.661], [6.748, 2.186, 5.429], [9.047, 9.799, 12.107], [2.865, 2.581, 6.432], [6.34, 3.605, 7.54], [8.898, 7.745, 6.354], [1.711, 3.65, 5.995], [1.023, 4.974, 6.606], [5.766, 0.5, 7.195], [2.735, 5.736, 12.298], [7.901, 5.073, 12.008], [5.43, 6.338, 6.071], [4.28, 2.982, 5.792], [6.652, 2.884, 10.916], [6.027, 9.98, 8.446], [9.657, 0.68, 8.126], [9.824, 1.669, 11.294], [5.428, 6.012, 7.686], [2.886, 7.628, 7.922], [1.308, 4.886, 8.208], [3.669, 4.448, 11.824], [1.072, 6.451, 10.486], [9.919, 5.189, 6.415], [6.527, 0.394, 9.719], [10.431, 5.773, 12.84], [6.574, 5.019, 8.323], [10.076, 2.051, 8.92], [5.82, 3.424, 5.999], [1.706, 2.468, 10.307], [5.86, 1.414, 10.837], [3.332, 3.176, 12.645], [1.259, 6.34, 12.07], [6.456, 7.503, 5.641], [4.333, 1.678, 10.246], [10.224, 4.331, 10.126], [7.07, 8.876, 7.855], [1.32, 7.936, 12.508], [6.596, 4.459, 11.293], [6.435, 5.176, 9.88], [9.02, 4.824, 13.206], [2.221, -0.078, 14.23], [9.848, 0.021, 10.929], [3.097, 2.569, 8.032], [2.08, 8.963, 5.836], [1.762, 10.338, 6.666], [2.645, 7.499, 6.317], [8.332, 1.097, 7.316], [2.472, 10.2, 8.11], [7.482, 9.965, 5.495], [10.321, 6.966, 8.365], [2.811, 8.635, 10.403], [4.007, 6.961, 5.628], [0.403, 5.643, 9.302], [2.892, 10.039, 12.74], [2.395, 1.121, 5.911], [9.403, 10.181, 9.388], [3.6, 4.21, 10.19], [0.201, 0.15, 6.995], [9.241, 6.435, 7.244], [7.943, 5.784, 7.935], [0.114, 2.72, 10.243], [3.154, 8.936, 8.844], [0.902, 10.14, 10.996], [3.191, 2.704, 9.666], [5.884, 4.93, 5.343], [5.413, 3.891, 20.34], [5.415, 7.392, 20.334], [7.94, 0.398, 20.535], [0.03, 7.436, 18.126], [7.937, 7.396, 20.532], [4.156, 0.391, 21.918], [5.322, 0.155, 18.146], [9.406, 3.894, 21.93], [2.686, 7.388, 20.525], [3.658, 5.878, 15.272], [3.78, 3.458, 17.052], [0.166, 0.404, 20.336], [1.044, 0.354, 16.791], [1.313, 5.591, 18.688], [4.158, 3.889, 21.923], [7.82, 2.396, 16.822], [2.474, 9.337, 17.121], [5.446, 2.143, 22.298], [9.205, 3.274, 13.384], [0.162, 3.892, 20.347], [9.406, 7.395, 21.919], [8.138, 5.742, 16.439], [-0.074, 3.974, 18.186], [3.007, 2.137, 22.352], [1.29, 9.152, 18.751], [9.222, 2.308, 18.518], [0.198, 9.146, 22.281], [6.159, 10.302, 16.468], [1.574, 9.142, 20.814], [0.164, 7.39, 20.336], [2.69, 0.394, 20.527], [3.007, 9.139, 22.339], [1.267, 3.938, 16.582], [10.202, 0.477, 18.281], [5.344, 4.088, 18.174], [6.27, 2.12, 18.372], [8.256, 5.65, 22.351], [9.41, 0.395, 21.921], [5.417, 0.402, 20.338], [1.57, 2.142, 20.826], [4.173, 5.83, 18.108], [5.446, 9.142, 22.285], [3.009, 9.317, 15.168], [6.822, 5.644, 20.823], [2.231, 2.095, 16.769], [7.938, 3.895, 20.544], [3.52, 0.704, 17.53], [3.008, 5.644, 22.349], [5.566, 7.337, 18.252], [6.825, 9.146, 20.822], [1.288, 2.213, 18.629], [9.312, 9.098, 18.258], [7.911, 9.219, 16.618], [9.107, 3.908, 16.53], [4.155, 7.389, 21.913], [1.57, 5.639, 20.826], [8.259, 9.145, 22.35], [2.629, 5.504, 16.829], [0.196, 5.646, 22.297], [6.822, 2.145, 20.828], [6.657, 9.092, 18.705], [7.242, 2.011, 15.015], [1.654, 7.405, 16.824], [4.181, 8.784, 17.977], [9.322, 5.792, 18.143], [6.655, 7.333, 16.519], [2.598, 1.386, 14.851], [8.753, 0.57, 16.823], [8.258, 2.144, 22.357], [5.446, 5.643, 22.29], [0.198, 2.141, 22.3], [2.686, 3.89, 20.541], [6.551, 4.222, 16.604], [0.653, 10.068, 14.136], [4.862, 7.702, 14.209], [9.354, 7.557, 16.219], [8.194, 1.173, 13.327], [8.146, 9.515, 14.644], [9.793, 8.443, 13.937], [6.654, 5.645, 18.736], [4.893, 2.914, 14.471]]}, "run_times": ["melt and quench of 2 cells with the learned potential PET-MAD, 64 runs (153 atoms): 1,870 to 5,090 s each on 4 vCPUs (AMD EPYC, Intel Xeon).", "r²SCAN relaxation, 128 runs (153 atoms): 103 to 1,250 s each on 16 vCPUs (AMD EPYC, Intel Xeon).", "HSE06 single point, 4 runs (153 atoms): 381 to 768 s each on 16 vCPUs (AMD EPYC, Intel Xeon)."]}